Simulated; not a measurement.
{"formula": "RbCe2CuS4", "space_group": "Cmcm", "property": "effective masses", "method": {"name": "r²SCAN+rVV10 without spin–orbit coupling or phonons, as the bare bands' conductivity masses, averaged over each edge's carriers at 300 K", "program": "The DFT code and BoltzTraP2 26.3.1", "known_error": "We have no test on magnets or on bands as narrow as its holes', whose masses depend strongly on the functional, and whose real carriers often hop as small polarons."}, "notes": ["A carrier's mass is the harmonic mean over directions.", "The distance to the next band is the least at one k-point, among the states within 0.1 eV of the edge.", "Spin–orbit coupling splits a degenerate valence top, and can make the holes' density-of-states mass lighter.", "The moments are held in their order, which a real crystal may have lost at 300 K. Another order, even of nearly the same energy, can halve or double a heavy mass.", "Values are capped at 50 mₑ. A heavier mass is only rough, and the interpolation's noise can make it far too light.", "The remaining notes are on the crystal's structure and ground state.", "r²SCAN leaves the 4f electron of trivalent Ce at the Fermi level, which can make an insulator a metal. A partly filled 4f shell has several states in r²SCAN, and a calculation can end in one that is up to 0.1 eV per atom above the lowest.", "Beside the open 4f shell of trivalent Ce, Eu or Yb, the gap in r²SCAN+rVV10 usually opens at the 4f levels, and was 4 to 8 times too narrow in our tests on five oxides.", "r²SCAN+rVV10 can choose the wrong magnetic order, or give one to a crystal that really has none."], "caution": "Some of these results are doubtful; see the notes after them.", "values": {"electron_mass_mₑ": 0.96, "electron_masses_by_direction_mₑ": {"along a": 0.55, "along b": 1.0, "along c": 3.0}, "electron_density_of_states_mass_mₑ": 1.1, "effective_density_of_conduction_states_at_300_K_per_cm3": 3e+19, "distance_to_the_next_conduction_band_of_its_spin_eV": 0.0, "hole_mass_mₑ": "over 50", "hole_masses_by_direction_mₑ": {"along a": 24, "along c": "over 50", "along b": "over 50"}, "hole_density_of_states_mass_mₑ": 29, "effective_density_of_valence_states_at_300_K_per_cm3": 3.9e+21, "distance_to_the_next_valence_band_of_its_spin_eV": 0.0}, "structure": {"cell": {"a": 4.105, "b": 14.133, "c": 13.992}, "sites": [["Rb", "4c", 0, 0.1044, 0.25], ["Ce", "8f", 0, 0.3654, 0.0601], ["Cu", "4c", 0, 0.8342, 0.25], ["S", "4a", 0, 0, 0], ["S", "4c", 0, 0.4222, 0.25], ["S", "8f", 0, 0.2606, 0.6144]], "relaxed_in": "r²SCAN+rVV10", "starting_structure": "a calculated one, made by putting other elements into a structure from the Materials Project or the Crystallography Open Database and relaxing it with the learned potential PET-OMat"}, "ground_state": {"method": "r²SCAN+rVV10", "program": "dft", "energy_above_hull_meV_per_atom": 0, "magnetic_order": "antiferromagnetic", "kind_of_order_is_decided_in_this_method": false}, "notes_on_the_results": {"notes": ["Holes: 24.2 mₑ along a, 7100 along c and 10000 along b, with a harmonic mean of 72. Their density-of-states mass, with all bands and valleys, is 29.1 mₑ. Two bands of one spin meet at the edge, to within 5 meV.", "HSE06 puts a band edge in another valley, so the masses may differ from these.", "The gap of these bands, 0.27 eV, is well under HSE06's, 2.02, so their edges may be other states than the real ones, or have other shapes.", "The conduction band may be cerium's 4f, which r²SCAN misplaces.", "The magnetic cell is twice as large as the crystal's primitive cell. That folds the bands, so the next band can be the same one, brought from another wavevector.", "The remaining notes are on the crystal's structure and ground state.", "The magnetic order is undecided, since the lowest states are too close to rank with confidence.", "The gap depends on the order: in r²SCAN+rVV10 and on the same k-points, another state, with a net moment of 1.0 μB per formula unit, has a gap that is 0.09 eV narrower."]}, "run_times": {"this_property": ["r²SCAN+rVV10 single point with band energies, 7 runs (32 atoms, 48 k-points, spin-polarised): from 1.9 min (bands at 24 k-points) to 12 min (bands at 320 k-points) on 16 vCPUs, summing to 37 min.", "BoltzTraP2, band interpolation and Boltzmann transport (32 atoms, 16 bands, 331 irreducible k-points): 11 s on 4 vCPUs (AMD EPYC).", "Together these used 9.9 vCPU-hours."]}}